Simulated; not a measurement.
{"formula": "Na2UNp2S6", "space_group": "C2/m", "property": "effective masses", "method": {"name": "r²SCAN+rVV10 without spin–orbit coupling or phonons, as the bare bands' conductivity masses, averaged over each edge's carriers at 300 K", "program": "The DFT code and BoltzTraP2 26.3.1", "known_error": "We have no test on magnets or on f bands, whose masses depend strongly on the functional."}, "notes": ["A carrier's mass is the harmonic mean over directions.", "The distance to the next band is the least at one k-point, among the states within 0.1 eV of the edge.", "The masses are averaged over magnetic domains.", "A density-of-states mass is that of one band with both spins which would hold as many carriers.", "The moments are held in their order, which a real crystal may have lost at 300 K. Another order, even of nearly the same energy, can halve or double a heavy mass.", "In reality an actinide's 5f bands are much changed by spin–orbit coupling and by correlation, which are left out, so the figures for any edge that is made of them are only a rough guide.", "Coordinates of k are in the reciprocal axes of the conventional cell.", "The remaining notes are on the crystal's structure and ground state.", "A partly filled 5f shell has several states in r²SCAN, and a calculation can end in one that is up to 0.1 eV per atom above the lowest, with another gap and another ranking of the magnetic orders.", "The ground state's moments on uranium and neptunium are the spins alone, without the orbital moments that spin–orbit coupling brings. The real moments on uranium and neptunium, and their order, may be quite different, or they may vanish.", "r²SCAN puts the filled 5f levels of uranium and neptunium too high and the empty ones too low, so the real gap may be much wider than r²SCAN's.", "r²SCAN+rVV10 can choose the wrong magnetic order, or give one to a crystal that really has none."], "caution": "Some of these results are doubtful; see the notes after them.", "structure": {"cell": {"a": 7.077, "b": 12.135, "c": 6.895, "beta": 109.8}, "sites": [["Na", "4g", 0, 0.1689, 0], ["U", "2c", 0, 0, 0.5], ["Np", "4h", 0, 0.3359, 0.5], ["S", "4i", 0.2468, 0, 0.2696], ["S", "8j", 0.2366, 0.1652, 0.7268]], "relaxed_in": "r²SCAN+rVV10", "starting_structure": "a calculated one from the Alexandria database"}, "values": {"electron_mass_mₑ": 1.6, "electron_masses_by_direction_mₑ": {"along a": 0.92, "along b": 1.4, "normal to the ab plane": 20}, "electron_density_of_states_mass_mₑ": 2.1, "effective_density_of_conduction_states_at_300_K_per_cm3": 7.9e+19, "conduction_bottom_at": "zone-boundary point k = (0, 1, 0.5)", "distance_to_the_next_conduction_band_of_its_spin_eV": 0.43, "distance_to_the_conduction_bottom_of_the_other_spin_eV": 1.06, "hole_mass_mₑ": 1.4, "hole_masses_by_direction_mₑ": {"along b": 0.91, "along a": 0.94, "normal to the ab plane": 19}, "hole_density_of_states_mass_mₑ": 1.3, "effective_density_of_valence_states_at_300_K_per_cm3": 3.7e+19, "valence_top_at": "Γ", "distance_to_the_next_valence_band_of_its_spin_eV": 0.31, "distance_to_the_valence_top_of_the_other_spin_eV": 2.2}, "ground_state": {"method": "r²SCAN+rVV10", "program": "dft", "energy_above_hull_meV_per_atom": 57, "magnetic_order": "ferromagnetic", "kind_of_order_is_decided_in_this_method": false}, "notes_on_the_results": {"notes": ["HSE06 puts the conduction bottom at zone-boundary point k = (0.5, 0.5, −0.5), so the electrons' masses may differ from these.", "The gap of these bands, 0.20 eV, is well under HSE06's, 1.52, so their edges may be other states than the real ones, or have other shapes.", "The remaining notes are on the crystal's structure and ground state.", "The magnetic order is undecided, since an order that lay near or below parallel spins in rougher runs has no final run on this structure."]}, "run_times": {"this_property": ["r²SCAN+rVV10 single point with band energies, 5 runs (11 atoms, 180 k-points, spin-polarised): from 12 min to 18 min (both of those: bands at 320 k-points) on 16 vCPUs (Intel Xeon), summing to 77 min.", "BoltzTraP2, band interpolation and Boltzmann transport (11 atoms, 5 bands, 636 irreducible k-points): 8 s on 4 vCPUs (AMD EPYC).", "Together these used 20 vCPU-hours."]}}